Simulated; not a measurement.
{"formula": "FeTa2F12", "space_group": "P-1", "property": "one free layer's structure and bands, and the energy to peel it off the crystal", "method": {"name": "r²SCAN+U+rVV10 (U = 2.5 eV on Fe), with HSE06 for the gap that is marked so", "program": "dft", "known_error": "Layers with moments or a Hubbard U are all but untested against measurement, and in our tests of r²SCAN+rVV10 on others its exfoliation energies lay within the wide scatter of measurements for three crystals and 35% under the one measurement for a fourth, the gaps of 11 monolayers were on average a fifth narrower than tunnelling spectra give on a substrate (which itself narrows them), and the ionisation energies of three dichalcogenides were within 0.15 eV of the usual values on a substrate, so that with the narrow gaps their affinities came out 0.4 to 0.6 eV too large, while wide-gap BN's ionisation energy was 1.5 eV too small. Those tests were all without HSE06."}, "notes": ["Here k is in the reciprocal vectors of the layer's cell.", "The layer's gap and levels depend on the Hubbard U, and on the program: in our tests on three such layers, two programs' gaps differed by 0.03 to 0.5 eV.", "The layer's other figures leave out spin–orbit coupling.", "The free layer keeps the order of spins that it has within the crystal, and no other was tried.", "The shortest contact between the crystal's layers is F–F.", "The layer was relaxed with about 14 Å of vacuum between its images, keeping its symmetry, and wasn't tested for distortions or unstable vibrations. Its cell is converged to about 0.3% by its stress, with any steps made between relaxations in fixed cells.", "The space group and the ground state are the bulk crystal's, as are the sizes of the errors in the later notes, though their warnings about the method hold for the layer too.", "The remaining notes are on the crystal's structure and ground state.", "In our tests on five chlorides and bromides, the gap in r²SCAN with a U was up to 1.5 eV too narrow. We have tested no fluoride, whose gap may be several eV too narrow.", "r²SCAN+U+rVV10 can choose the wrong magnetic order, or give one to a crystal that really has none."], "caution": "Some of these results are doubtful; see the notes after them.", "structure": {"free_layer": {"layer_group_in_its_standard_setting": "p-1", "cell": {"a": 4.939, "b": 5.457, "gamma": 117.37}, "columns": ["element", "x", "y", "height_Å", "moment_within_its_sphere_μB"], "atoms": [["Fe", 0.0, 0.0, 0.0, 3.47], ["Ta", 0.6721, 0.3715, -2.292, 0.0], ["Ta", 0.3279, 0.6285, 2.292, 0.0], ["F", 0.9143, 0.4904, -3.787, 0.0], ["F", 0.3601, 0.0695, -3.112, 0.0], ["F", 0.4826, 0.5951, -2.477, 0.0], ["F", 0.8752, 0.1578, -1.674, 0.02], ["F", 0.9637, 0.6616, -1.119, 0.02], ["F", 0.4333, 0.2253, -0.588, 0.03], ["F", 0.5667, 0.7747, 0.588, 0.03], ["F", 0.0363, 0.3384, 1.119, 0.02], ["F", 0.1248, 0.8422, 1.674, 0.02], ["F", 0.5174, 0.4049, 2.477, 0.0], ["F", 0.6399, 0.9305, 3.112, 0.0], ["F", 0.0857, 0.5096, 3.787, 0.0]], "relaxed_in": "r²SCAN+U+rVV10 (U = 2.5 eV on Fe)"}, "bulk_crystal": {"cell": {"a": 4.951, "b": 5.443, "c": 8.731, "alpha": 74.61, "beta": 90.15, "gamma": 63.06}, "sites": [["Fe", "1a", 0, 0, 0], ["Ta", "2i", 0.2586, 0.517, 0.7266], ["F", "2i", 0.0323, 0.2608, 0.4528], ["F", "2i", 0.0061, 0.7308, 0.8663], ["F", "2i", 0.0719, 0.2655, 0.7994], ["F", "2i", 0.4511, 0.742, 0.0688], ["F", "2i", 0.4515, 0.7441, 0.71], ["F", "2i", 0.4608, 0.7357, 0.3711]], "relaxed_in": "r²SCAN+U+rVV10 (U = 2.5 eV on Fe)", "starting_structure": "a guess, made by putting other elements into another crystal's structure, and relaxing or resizing it with learned potentials"}}, "values": {"exfoliation_energy_meV_per_Å2": 17.5, "exfoliation_energy_meV_per_atom": 28, "layer_band_gap_eV": 3.17, "layer_gap_is_direct": null, "layer_least_direct_gap_within_one_spin_eV": 3.17, "layer_least_direct_gap_at": "k = (0, 0.5)", "layer_band_gap_hse06_eV": 3.88, "layer_band_gap_with_spin_orbit_eV": 3.08, "layer_ionisation_energy_eV": 7.08, "layer_electron_affinity_eV": 3.91, "layer_magnetic_order": "ferromagnetic", "layer_net_moment_μB_per_formula_unit": 4.0, "layer_thickness_between_outermost_nuclei_Å": 7.57, "layer_strain_when_freed_percent": {"least": -0.7, "greatest": 0.3}, "layer_spacing_in_the_crystal_Å": 8.33, "shortest_contact_between_layers_Å": 2.8}, "ground_state": {"method": "r²SCAN+U+rVV10", "program": "dft", "energy_above_hull_meV_per_atom": 0, "magnetic_order": "ferromagnetic", "kind_of_order_is_decided_in_this_method": false}, "notes_on_the_results": {"notes": ["The layer's gap comes out indirect, with its valence top at k = (0.5, −0.5) and its conduction bottom at k = (0, 0.5), but by under 0.1 eV, too little for the method to settle.", "In HSE06, by the DFT code, at the same positions and without spin–orbit coupling, the layer's gap is 3.88 eV. The crystal's gap in HSE06 is 3.77 eV.", "In the DFT code's r²SCAN+U+rVV10, the layer's gap is 3.08 eV with spin–orbit coupling and 3.17 eV without. The run with the coupling was started with the spins along the layer's normal.", "Its electrons with a Hubbard U keep the orbitals that they fill in the crystal.", "The remaining notes are on the crystal's structure and ground state.", "The magnetic order is undecided, since the lowest states are too close to rank with confidence.", "The gap depends on the order: in r²SCAN+U+rVV10 and on the same k-points, another state, with opposed spins and no net moment, has a gap that is 0.05 eV wider."]}, "run_times": {"this_property": ["r²SCAN+U+rVV10 single point, 11 runs (15 atoms, spin-polarised): from 11 s to 30 s (both of those: 100 k-points) on 16 vCPUs (AMD EPYC), summing to 3.4 min.", "r²SCAN+U+rVV10 relaxation in a fixed cell, 5 runs (15 atoms, 25 k-points, spin-polarised, cell with vacuum): from 22 s (5 steps) to 40 s (7 steps) on 16 vCPUs (AMD EPYC), summing to 2.7 min.", "r²SCAN+U+rVV10 single point with band energies, 5 runs (15 atoms, spin-polarised, cell with vacuum): from 18 s (16 k-points, bands at 16 k-points) to 55 s (25 k-points, bands at 85 k-points) on 16 vCPUs (AMD EPYC), summing to 3.0 min.", "HSE06 single point with band energies (15 atoms, 16 k-points, bands at 4 k-points, spin-polarised, cell with vacuum): 54 s on 32 vCPUs (AMD EPYC).", "HSE06 single point with band energies (15 atoms, 32 k-points, bands at 2 k-points, spin-polarised): 62 s on 16 vCPUs (AMD EPYC).", "r²SCAN+U+rVV10+SOC single point with band energies (15 atoms, 16 k-points, bands at 16 k-points, cell with vacuum): 4.2 min on 16 vCPUs (AMD EPYC).", "Together these used 4.3 vCPU-hours."]}}